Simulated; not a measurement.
{"title": "Surface group's replacement, on α-cristobalite SiO₂(101) with 4.9 NH₂ per nm²: MeOH replaces a surface NH₂ with OMe, releasing NH₃", "sort": "surface group's replacement", "process": "Steps of this sort occur in a surface's treatment before or during atomic layer deposition. These molecules and this surface are one of many combinations that were calculated for comparison, and need not be a working process.", "equation": "NH₂* + MeOH → OMe* + NH₃", "notation": "A star marks what is bound to the surface.", "surface": "α-cristobalite SiO₂(101) with 4.9 NH₂ per nm²", "molecules": ["MeOH, methanol", "NH₃, ammonia"], "series": [{"series": "on several surfaces: MeOH replaces a surface NH₂ with OMe, releasing NH₃", "what_changes": "the surface", "here": "α-cristobalite SiO₂(101) with 4.9 NH₂ per nm²"}, {"series": "on α-cristobalite SiO₂(101) with 4.9 NH₂ per nm²: HY replaces a surface NH₂ with Y, releasing NH₃", "what_changes": "the molecule HY", "here": "MeOH"}], "method": {"slab": "The slab was cut from the bulk crystal, with two sheets of tetrahedra. Its lowest layers are held at the bulk's places, and their cut bonds are capped with H. Its top was annealed with the learned potential PET-MAD-S 1.6, and r²SCAN+rVV10 then chose among several forms. The cell has r²SCAN+rVV10's own lattice constants. Its top sheet keeps the crystal's tilts. In r²SCAN+rVV10 another pattern of tilts is lower, by 9 meV for each NH₂. For this record DFT relaxed all but the 40 held atoms of the slab's 120 (Si₃₂N₈H₂₄O₅₆), in a periodic cell of 12.86 by 12.86 Å at 99° (1.63 nm²) that is 22.5 Å high. Any DFT that went into making the slab beforehand, as for its lattice constants, was done in our DFT code, another plane-wave PAW code.", "dft": "Plane-wave PAW DFT in VASP 6.6.1, with a cutoff of 500 eV, the Γ point alone, Gaussian smearing of 0.01 eV and a dipole correction. Each gas is one molecule in a box, at the same cutoff. The PAW datasets are VASP's C_GW_new, H_GW, N_GW_new, O_GW_new and Si, whose projectors are applied in real space on slabs. Structures were converged on r²SCAN+rVV10's own forces, to 0.03 eV/Å unless a doubt says otherwise, by our optimiser, in which a learned potential only chooses the next point. Each energy is then a single point from a fresh start, with its total moment held at a whole number. Where a closed shell on a slab had orbitals that polarise easily, or a narrow gap, a start with opposed moments was tried too, and a triplet if that won, if the gap was narrow or, in r²SCAN+rVV10, if one atom had filled and empty levels close together. A molecule with a small gap was tried at other total moments. Other methods began from r²SCAN+rVV10's moments, and on a slab kept an open shell's total. The lowest state is given, and that search can miss a lower one. The values in HSE06-D3(BJ), rev-vdW-DF2 and RPBE are such single points on r²SCAN+rVV10's structures, and not those methods' own minima or saddles. RPBE has no dispersion term, so can put a state that dispersion binds, as it does a large adsorbed molecule, far too high. Short launches in RPBE start each run, seed its spins, and print the charges of r²SCAN+rVV10's orbitals, which they then hold still. Their energies and forces, of which VASP can warn, aren't used.", "search": "Paths were searched with the potential PET-MAD (PET-MAD-S 1.6, learned from r²SCAN without spin), with D3(BJ) added. From 4 choices of reacting atoms it relaxed 247 poses with the bonds half made, tried to climb from 33 of them to saddles, and drove the bonds from 20 other starts, and found 41 paths, repeats included. The choices were of these sorts: in place of an NH₂ bonded to one Si, with the molecule's hydrogen going straight to the NH₂; in place of an NH₂ bonded to one Si, with the molecule's proton passed on by an NH₂ bonded to one Si. A second learned potential made 164 further searches for saddles and relaxed 200 poses of the adsorbed gas. 5 of the lowest paths were then tried in DFT. The record gives one that runs downhill from the gas if there is one, and otherwise the lowest, preferring those without side reactions. Each saddle has a negative curvature in DFT, and was followed down on both sides. A lower path, or another reaction altogether, may exist. Any barrier between the gas and the path's start wasn't searched for in DFT.", "clusters": "A value “on a cluster” is the slab's in HSE06-D3(BJ), plus the named method's less HSE06-D3(BJ)'s on CH9NO4Si, which is cut from each structure around the reacting atoms, with H on its 3 cut bonds. A gas is its own cluster. Those runs are PySCF's, all-electron and scalar-relativistic (X2C), with density fitting and no counterpoise correction. The functionals are in x2c-TZVPPall with added diffuse functions, and the VV10 and rVV10 terms are evaluated on densities that were converged without them. CCSD(T) is on restricted Hartree–Fock orbitals in x2c-TZVPPall, with a frozen core, and without the empty natural orbitals that MP2 and HSE06 hardly fill. MP2 adds those orbitals and the step to x2c-QZVPPall with diffuse functions, without extrapolating. Whatever the cluster leaves out, such as most of a molecule's binding by dispersion, stays the hybrid's. As a test of the cut, the change from r²SCAN+rVV10 to HSE06-D3(BJ) in the barrier differs by 0.02 eV between cluster and slab, or 2% of that value. In six other cases, ωB97M-V's values on a cluster lay a mean 0.07 eV (6%) from its values on the whole slab in our DFT code, mostly binding more, and 0.19 eV (25%) for one adsorption.", "zero_point_terms": "They are harmonic, from the vibrations of 13 atoms at and around the reacting bonds, with all the others held. Each is for r²SCAN+rVV10's own states, and needn't suit a method whose value is between others. DFT's are from central differences of 0.03 Å, which soften the turning of an X–H, so that a free H₂'s or HF's reads up to about 200i cm⁻¹. "}, "known_errors": ["This sort of step hasn't been checked against measurements. Where 17 of our saddles' energies from the gas were set against experiments, mostly for small molecules on silicon and metals, r²SCAN+rVV10 was off by 0.38 eV on average (70% of their mean size), and too low in 16. On the same structures the error was 0.30 eV (55%) in rev-vdW-DF2, 0.28 eV (51%) in RPBE. These checks, and any counts of repeated searches, are from calculations in our DFT code, another code. On our DFT code's structures for 81 cases, VASP's barriers and energies differed from that code's by a mean 0.016 eV in r²SCAN+rVV10 (1.4% of their mean size), by 0.009 eV or less in HSE06-D3(BJ) and RPBE (under 1%), and by 0.031 eV in rev-vdW-DF2 (3%). In the 38 quickest of 64 cases that were repeated whole, r²SCAN+rVV10's values differed by a median 0.013 eV (1%). But three of those searches ended with another path or site, and had values up to fourfold, or 1.5 eV, apart.", "In 97 random steps of this kind, searched with one potential, a second search with twice the tries found a path more than 0.1 eV lower, or one with no barrier, in 16, where barriers averaged 0.9 eV. Three slower ones hadn't ended, and neither search can find a mechanism that wasn't among its routes.", "In our DFT code, a finer k-mesh moved barriers and reaction energies by under 0.01 eV on average (under 1%), and by 0.17 eV at most.", "Energies are electronic ones, extrapolated to no smearing, with no zero-point, thermal or entropy terms and no spin–orbit coupling. They hold for this slab and coverage, and the slab's size wasn't varied for this case."], "reacting_bonds": {"site_and_mechanism": "in place of an NH₂ bonded to one Si, with the molecule's hydrogen going straight to the NH₂", "bonds_to_form": ["H126–N112", "Si84–O122"], "bonds_to_break": ["O122–H126"], "bonds_free_to_break_or_stay": ["Si84–N112"]}, "outcome": "Two saddles were found on the path.", "values": [{"quantity": "barrier", "definition": "The energy of saddle 1 less that of the adsorbed complex. It's the path's largest rise from a minimum to a later saddle. The path itself starts 0.08 eV above the latter, and no barrier between those two was calculated.", "eV": {"r²SCAN+rVV10": 1.29, "CCSD(T) on a cluster": 1.47, "HSE06-D3(BJ)": 1.35, "rev-vdW-DF2": 1.22, "RPBE": 1.42, "ωB97M-V on a cluster": 1.39}, "agreement": "The slab's 3 methods with dispersion span 0.13 eV, or 10% of r²SCAN+rVV10's value.", "zero_point_term_to_add_eV": {"r²SCAN+rVV10": -0.09}}, {"quantity": "saddle's energy from the gas", "definition": "The energy of saddle 1 less that of the reactants apart. It's negative where the saddle lies below the gas's level.", "eV": {"r²SCAN+rVV10": 0.67, "CCSD(T) on a cluster": 0.91, "HSE06-D3(BJ)": 0.77, "rev-vdW-DF2": 0.66, "RPBE": 1.34, "ωB97M-V on a cluster": 0.83}, "agreement": "The slab's 3 methods with dispersion agree on the sign, and span 0.11 eV, or 16% of r²SCAN+rVV10's value. RPBE, without dispersion, has the same sign as r²SCAN+rVV10.", "zero_point_term_to_add_eV": {"r²SCAN+rVV10": -0.03}}, {"quantity": "reverse barrier", "definition": "The energy of saddle 1 less that of the path's end. It's the largest such rise on the way back from the path's end.", "eV": {"r²SCAN+rVV10": 1.36, "CCSD(T) on a cluster": 1.6, "HSE06-D3(BJ)": 1.41, "rev-vdW-DF2": 1.25, "RPBE": 1.58, "ωB97M-V on a cluster": 1.49}, "agreement": "The slab's 3 methods with dispersion span 0.16 eV, or 12% of r²SCAN+rVV10's value.", "zero_point_term_to_add_eV": {"r²SCAN+rVV10": -0.08}}, {"quantity": "adsorption energy", "definition": "The energy of the adsorbed complex less that of the reactants apart. It's negative where the gas binds, before it reacts. Only places near the reacting sites were searched.", "eV": {"r²SCAN+rVV10": -0.62, "CCSD(T) on a cluster": -0.55, "HSE06-D3(BJ)": -0.58, "rev-vdW-DF2": -0.56, "RPBE": -0.08, "ωB97M-V on a cluster": -0.56}, "agreement": "The slab's 3 methods with dispersion agree on the sign, and span 0.06 eV, or 10% of r²SCAN+rVV10's value. RPBE, without dispersion, has the same sign as r²SCAN+rVV10.", "zero_point_term_to_add_eV": {"r²SCAN+rVV10": 0.06}}, {"quantity": "reaction energy", "definition": "The energy of the products apart less that of the reactants apart. It's negative where the step releases energy. The surface after was relaxed from this path's end, and may not be in its lowest form.", "eV": {"r²SCAN+rVV10": -0.39, "CCSD(T) on a cluster": -0.4, "HSE06-D3(BJ)": -0.34, "rev-vdW-DF2": -0.32, "RPBE": -0.26, "ωB97M-V on a cluster": -0.37}, "agreement": "The slab's 3 methods with dispersion agree on the sign, and span 0.07 eV, or 18% of r²SCAN+rVV10's value. RPBE, without dispersion, has the same sign as r²SCAN+rVV10.", "zero_point_term_to_add_eV": {"r²SCAN+rVV10": -0.02}}, {"quantity": "reaction energy to the lowest product found", "definition": "The same equation's energy, to the lowest product of a separate search over sites and conformers, which a learned potential proposed and DFT relaxed. No path to that product was calculated. This case's series take this value. Its route or site, before it relaxed: in place of an NH₂ bonded to one Si, with the molecule's proton passed on by an NH₂ bonded to one Si. In it Si75 is bonded to O51, O66, O72 and O122; N112 is bonded to H120, H126 and Si84; O122 is bonded to C121 and Si75; H126 is bonded to N112.", "eV": {"r²SCAN+rVV10": -0.48, "HSE06-D3(BJ)": -0.44, "rev-vdW-DF2": -0.44, "RPBE": -0.37}, "agreement": "The slab's 3 methods with dispersion agree on the sign, and span 0.04 eV, or 8% of r²SCAN+rVV10's value. RPBE, without dispersion, has the same sign as r²SCAN+rVV10."}, {"quantity": "reaction energy before anything leaves", "definition": "The energy of the path's end less that of the reactants apart.", "eV": {"r²SCAN+rVV10": -0.69, "CCSD(T) on a cluster": -0.69, "HSE06-D3(BJ)": -0.63, "rev-vdW-DF2": -0.59, "RPBE": -0.23, "ωB97M-V on a cluster": -0.66}, "agreement": "The slab's 3 methods with dispersion agree on the sign, and span 0.10 eV, or 14% of r²SCAN+rVV10's value. RPBE, without dispersion, has the same sign as r²SCAN+rVV10.", "zero_point_term_to_add_eV": {"r²SCAN+rVV10": 0.05}}, {"quantity": "desorption energy of what leaves", "definition": "The energy of the products apart less that of the path's end. It includes the surface's relaxation afterwards, and no barrier to it was searched for.", "eV": {"r²SCAN+rVV10": 0.3, "CCSD(T) on a cluster": 0.29, "HSE06-D3(BJ)": 0.3, "rev-vdW-DF2": 0.27, "RPBE": -0.03, "ωB97M-V on a cluster": 0.29}, "agreement": "The slab's 3 methods with dispersion agree on the sign, and span 0.03 eV, or 10% of r²SCAN+rVV10's value.", "zero_point_term_to_add_eV": {"r²SCAN+rVV10": -0.07}}], "rate_constants": {"about": "log₁₀ of rates in s⁻¹ over one saddle at one site, by harmonic transition-state theory. Each takes its method's energies, and r²SCAN+rVV10's quantum vibrations of the atoms that the zero-point terms cover, with those under 50 cm⁻¹ raised to that. The spread is that of the methods with dispersion. It isn't the whole error, since tunnelling, other paths, anharmonic motion and the other atoms' entropy are left out. None is given where a barrier is too low for the theory, or from a molecule that the method binds by under 3kT. They haven't been checked against measurements, and aren't rates of growth or etching.", "tables": [{"of": "From the gas over saddle 1. It's for a free site and an ideal gas at 1 Torr, and holds while adsorbed molecules mostly desorb again. None is given where they would mostly fill the site.", "rates": [{"celsius": 100, "log10_per_second": {"r²SCAN+rVV10": -7.8, "CCSD(T) on a cluster": -11.0, "HSE06-D3(BJ)": -9.2, "rev-vdW-DF2": -7.6, "RPBE": -16.9, "ωB97M-V on a cluster": -9.9}, "spread_in_decades": 3.4}, {"celsius": 200, "log10_per_second": {"r²SCAN+rVV10": -6.0, "CCSD(T) on a cluster": -8.5, "HSE06-D3(BJ)": -7.0, "rev-vdW-DF2": -5.8, "RPBE": -13.1, "ωB97M-V on a cluster": -7.7}, "spread_in_decades": 2.7}, {"celsius": 300, "log10_per_second": {"r²SCAN+rVV10": -4.8, "CCSD(T) on a cluster": -6.8, "HSE06-D3(BJ)": -5.6, "rev-vdW-DF2": -4.6, "RPBE": -10.7, "ωB97M-V on a cluster": -6.1}, "spread_in_decades": 2.2}, {"celsius": 400, "log10_per_second": {"r²SCAN+rVV10": -3.9, "CCSD(T) on a cluster": -5.7, "HSE06-D3(BJ)": -4.6, "rev-vdW-DF2": -3.8, "RPBE": -8.9, "ωB97M-V on a cluster": -5.1}, "spread_in_decades": 1.9}]}, {"of": "From the adsorbed complex over saddle 1. The molecule can desorb instead, so this doesn't rank gases by how readily they react.", "rates": [{"celsius": 100, "log10_per_second": {"r²SCAN+rVV10": -4.3, "CCSD(T) on a cluster": -6.6, "HSE06-D3(BJ)": -5.1, "rev-vdW-DF2": -3.3, "RPBE": null, "ωB97M-V on a cluster": -5.7}, "spread_in_decades": 3.3}, {"celsius": 200, "log10_per_second": {"r²SCAN+rVV10": -0.9, "CCSD(T) on a cluster": -2.8, "HSE06-D3(BJ)": -1.6, "rev-vdW-DF2": -0.1, "RPBE": null, "ωB97M-V on a cluster": -2.0}, "spread_in_decades": 2.7}, {"celsius": 300, "log10_per_second": {"r²SCAN+rVV10": 1.3, "CCSD(T) on a cluster": -0.2, "HSE06-D3(BJ)": 0.7, "rev-vdW-DF2": 1.9, "RPBE": null, "ωB97M-V on a cluster": 0.4}, "spread_in_decades": 2.1}, {"celsius": 400, "log10_per_second": {"r²SCAN+rVV10": 2.8, "CCSD(T) on a cluster": 1.5, "HSE06-D3(BJ)": 2.4, "rev-vdW-DF2": 3.4, "RPBE": null, "ωB97M-V on a cluster": 2.1}, "spread_in_decades": 1.9}]}, {"of": "Backwards from the path's end over saddle 1. The molecule can desorb instead, so this doesn't rank gases by how readily they react.", "rates": [{"celsius": 100, "log10_per_second": {"r²SCAN+rVV10": -6.1, "CCSD(T) on a cluster": -9.4, "HSE06-D3(BJ)": -6.7, "rev-vdW-DF2": -4.6, "RPBE": null, "ωB97M-V on a cluster": -7.8}, "spread_in_decades": 4.8}, {"celsius": 200, "log10_per_second": {"r²SCAN+rVV10": -2.5, "CCSD(T) on a cluster": -5.1, "HSE06-D3(BJ)": -3.0, "rev-vdW-DF2": -1.3, "RPBE": null, "ωB97M-V on a cluster": -3.9}, "spread_in_decades": 3.8}, {"celsius": 300, "log10_per_second": {"r²SCAN+rVV10": -0.2, "CCSD(T) on a cluster": -2.4, "HSE06-D3(BJ)": -0.6, "rev-vdW-DF2": 0.8, "RPBE": null, "ωB97M-V on a cluster": -1.4}, "spread_in_decades": 3.2}, {"celsius": 400, "log10_per_second": {"r²SCAN+rVV10": 1.4, "CCSD(T) on a cluster": -0.4, "HSE06-D3(BJ)": 1.0, "rev-vdW-DF2": 2.2, "RPBE": null, "ωB97M-V on a cluster": 0.4}, "spread_in_decades": 2.6}]}]}, "notes": ["Where two minima follow each other on the path, the saddle between them wasn't located. They can differ in conformation or in bonding.", "HSE06-D3(BJ)'s exact exchange is on VASP's coarser grid (PRECFOCK = Fast). "], "states": {"about": "All of these are r²SCAN+rVV10's, unless a key names another method. An atom's number is its place in the cell, and a bonded neighbour is any atom within about 1.3 times the sum of the covalent radii, which at a saddle can be a mere contact. Energies count from the surface before the step, with any arriving gas far away. An imaginary wavenumber is from DFT's curvature along a direction that the optimiser's model gave, so its size is roughly a lower limit. Stiff vibrations are the harmonic ones above 1300 cm⁻¹, of the atoms around the reacting bonds alone. A slab's gap and edges are those of the whole thin slab at its k-points, surface states and underside included, so they aren't the material's own. Where a molecule has no bound empty level, its LUMO is a state of its box. The dipole is the whole cell's, and is positive where its positive end is on top. Bader's charges are from VASP's smooth valence density, in basins that critic2 found, and in tests lay up to 0.23 e from those of our DFT code (about 6% of Si's, and 10% of H's). ", "in_order": [{"state": "the surface before the step", "is": "a minimum", "lengths_Å": {"Si84–N112": 1.71}, "stiff_vibrations_per_cm": [1561, 3466, 3614], "bonded_neighbours_Å": {"Si84": "O79 1.62, O88 1.62, O60 1.63, N112 1.71", "N112": "H120 1.01, H116 1.02, Si84 1.71"}, "bader_charges_e": {"Si84": 3.21, "N112": -1.69}, "gap_eV": {"r²SCAN+rVV10": 5.44, "HSE06-D3(BJ)": 6.06}, "band_edges_from_the_vacuum_eV": {"r²SCAN+rVV10": {"highest_filled": -5.93, "lowest_empty": -0.49}, "HSE06-D3(BJ)": {"highest_filled": -6.69, "lowest_empty": -0.63}}, "dipole_e_Å": 1.29}, {"state": "the arriving gas", "is": "a molecule of CH₄O", "lengths_Å": {"O122–H126": 0.96}, "stiff_vibrations_per_cm": [1370, 1464, 1486, 1502, 2982, 3036, 3113, 3803], "bonded_neighbours_Å": {"O122": "H126 0.96, C121 1.42", "H126": "O122 0.96"}, "bader_charges_e": {"O122": -1.17, "H126": 0.61}, "homo_lumo_gap_eV": {"r²SCAN+rVV10": 6.37, "HSE06-D3(BJ)": 7.05}}, {"state": "the adsorbed complex", "is": "a minimum off the path, the lowest that was found with the gas whole, which may lie at another site", "energy_eV": -0.62, "lengths_Å": {"O122–H126": 0.98, "H126–N112": 1.94, "O122–H119": 2.03}, "bonded_neighbours_Å": {"N112": "H120 1.01, H116 1.02, Si84 1.71", "H119": "N111 1.02", "O122": "H126 0.98, C121 1.42", "H126": "O122 0.98"}, "bader_charges_e": {"N112": -1.66, "H119": 0.51, "O122": -1.22, "H126": 0.65, "sum over the atoms from the gas": -0.03}, "gap_eV": {"r²SCAN+rVV10": 5.08, "HSE06-D3(BJ)": 5.71}, "dipole_e_Å": 0.94}, {"state": "the path's start", "is": "a minimum", "energy_eV": -0.53, "lengths_Å": {"H126–N112": 1.9, "Si84–O122": 3.71, "O122–H126": 0.98, "Si84–N112": 1.71}}, {"state": "saddle 1", "is": "a saddle", "energy_eV": 0.67, "lengths_Å": {"H126–N112": 1.26, "Si84–O122": 2.1, "O122–H126": 1.23, "Si84–N112": 1.81}, "angles_deg": {"O122–H126–N112": 129, "Si84–N112–H126": 84, "H126–O122–Si84": 73, "N112–Si84–O122": 70}, "imaginary_wavenumber_per_cm": 1087, "bonded_neighbours_Å": {"Si84": "O79 1.62, O88 1.64, O60 1.69, O122 2.10, N112 1.81", "N112": "H120 1.02, H116 1.03, H126 1.26, Si84 1.81", "O122": "H126 1.23, C121 1.40, Si84 2.10", "H126": "O122 1.23, N112 1.26"}, "bader_charges_e": {"Si84": 3.21, "N112": -1.63, "O122": -1.27, "H126": 0.57}, "gap_eV": {"r²SCAN+rVV10": 4.89, "HSE06-D3(BJ)": 5.53}, "dipole_e_Å": 1.23}, {"state": "intermediate 1", "is": "a minimum", "energy_eV": -0.26, "lengths_Å": {"H126–N112": 1.02, "Si84–O122": 1.73, "O122–H126": 2.08, "Si84–N112": 1.93}}, {"state": "intermediate 2", "is": "a minimum", "energy_eV": -0.2, "lengths_Å": {"H126–N112": 1.02, "Si84–O122": 1.7, "O122–H126": 2.56, "Si84–N112": 1.95}}, {"state": "saddle 2", "is": "a saddle", "energy_eV": 0.26, "lengths_Å": {"H126–N112": 1.01, "Si84–O122": 1.65, "O122–H126": 2.27, "Si84–N112": 2.78}, "angles_deg": {"O122–H126–N112": 90, "Si84–N112–H126": 94, "H126–O122–Si84": 100, "N112–Si84–O122": 62}, "bonded_neighbours_Å": {"Si84": "O60 1.62, O79 1.63, O88 1.63, O122 1.65", "N112": "H120 1.01, H126 1.01, H116 1.01", "O122": "C121 1.42, Si84 1.65", "H126": "N112 1.01"}, "bader_charges_e": {"Si84": 3.24, "N112": -1.29, "O122": -1.37, "H126": 0.41}, "gap_eV": {"r²SCAN+rVV10": 4.61, "HSE06-D3(BJ)": 5.23}, "dipole_e_Å": 1.19}, {"state": "intermediate 3", "is": "a minimum", "energy_eV": -0.64, "lengths_Å": {"H126–N112": 1.01, "Si84–O122": 1.63, "O122–H126": 2.23, "Si84–N112": 4.37}, "bonded_neighbours_Å": {"Si84": "O60 1.61, O88 1.62, O79 1.62, O122 1.63", "N112": "H120 1.01, H126 1.01, H116 1.02", "O122": "C121 1.43, Si84 1.63", "H126": "N112 1.01"}, "bader_charges_e": {"Si84": 3.24, "N112": -1.28, "O122": -1.38, "H126": 0.45}, "gap_eV": {"r²SCAN+rVV10": 4.7, "HSE06-D3(BJ)": 5.31}, "dipole_e_Å": 1.2}, {"state": "the path's end", "is": "a minimum", "energy_eV": -0.69, "lengths_Å": {"H126–N112": 1.01, "Si84–O122": 1.62, "O122–H126": 4.15, "Si84–N112": 4.91}, "bonded_neighbours_Å": {"Si84": "O60 1.61, O122 1.62, O88 1.62, O79 1.62", "N112": "H126 1.01, H120 1.02, H116 1.02", "O122": "C121 1.42, Si84 1.62", "H126": "N112 1.01"}, "bader_charges_e": {"Si84": 3.24, "N112": -1.27, "O122": -1.39, "H126": 0.41}, "gap_eV": {"r²SCAN+rVV10": 4.64, "HSE06-D3(BJ)": 5.24}, "dipole_e_Å": 1.2}, {"state": "the surface after the step", "is": "a minimum", "lengths_Å": {"Si84–O122": 1.63}, "stiff_vibrations_per_cm": [1467, 1486, 1492, 2988, 3059, 3090], "bonded_neighbours_Å": {"Si84": "O60 1.61, O79 1.62, O88 1.62, O122 1.63", "O122": "C121 1.42, Si84 1.63"}, "bader_charges_e": {"Si84": 3.24, "O122": -1.39}, "gap_eV": {"r²SCAN+rVV10": 5.21, "HSE06-D3(BJ)": 5.84}, "band_edges_from_the_vacuum_eV": {"r²SCAN+rVV10": {"highest_filled": -5.79, "lowest_empty": -0.58}, "HSE06-D3(BJ)": {"highest_filled": -6.55, "lowest_empty": -0.71}}, "dipole_e_Å": 1.15}, {"state": "the leaving gas", "is": "a molecule of NH₃", "lengths_Å": {"H126–N112": 1.01}, "stiff_vibrations_per_cm": [1663, 1665, 3449, 3569, 3575], "bonded_neighbours_Å": {"N112": "H126 1.01, H116 1.01, H120 1.01", "H126": "N112 1.01"}, "bader_charges_e": {"N112": -1.22, "H126": 0.42}, "homo_lumo_gap_eV": {"r²SCAN+rVV10": 6.21, "HSE06-D3(BJ)": 6.76}}]}, "structures": {"about": "Positions in Å of the reacting groups and the atoms that hold them, with the vacuum along +z. The slab is periodic in its plane, so two bonded atoms may be printed a cell apart. The minima and saddles are r²SCAN+rVV10's.", "the path's start": "O60 -0.09 4.75 11.68; O79 -1.58 6.82 12.36; Si84 -0.30 5.93 12.79; O88 1.03 6.85 12.86; N112 -0.66 5.37 14.37; H116 -1.57 4.91 14.39; H120 0.02 4.75 14.80; C121 -0.86 8.75 15.38; O122 -1.70 7.66 15.75; H123 -1.37 9.67 15.66; H124 0.10 8.70 15.91; H125 -0.68 8.77 14.30; H126 -1.31 6.85 15.36", "saddle 1": "O60 -0.09 4.83 11.70; O79 -1.63 6.78 12.38; Si84 -0.34 5.96 12.93; O88 1.08 6.76 12.86; N112 -0.75 4.78 14.23; H116 -1.78 4.66 14.22; H120 -0.34 3.85 14.20; C121 0.06 8.06 15.26; O122 -0.65 6.97 14.74; H123 -0.32 8.98 14.80; H124 -0.07 8.13 16.34; H125 1.14 8.00 15.04; H126 -0.56 5.76 15.00", "saddle 2": "O60 0.08 4.78 11.95; O79 -1.50 6.78 12.45; Si84 -0.17 6.01 12.98; O88 1.13 6.99 12.81; N112 -1.52 3.93 14.24; H116 -2.32 4.43 14.61; H120 -1.83 3.00 13.99; C121 0.10 7.18 15.33; O122 -0.20 5.99 14.63; H123 -0.44 8.04 14.91; H124 -0.22 7.04 16.37; H125 1.17 7.40 15.31; H126 -0.82 3.83 14.96", "the path's end": "O60 -0.08 4.72 11.71; O79 -1.56 6.80 12.38; Si84 -0.26 5.91 12.78; O88 1.03 6.88 12.85; N112 -2.65 2.54 15.44; H116 -2.78 3.46 15.02; H120 -3.34 1.93 15.03; C121 -0.93 5.99 15.36; O122 -0.49 5.24 14.24; H123 -1.90 6.45 15.17; H124 -1.01 5.31 16.21; H125 -0.20 6.78 15.61; H126 -2.86 2.62 16.43"}, "run_times": ["search for the step's paths with the learned potential PET-MAD and D3(BJ) (126 atoms): 5,984 s on 16 vCPUs (AMD EPYC).", "first guesses at the step's saddles with the learned potential PET-MAD and D3(BJ) (126 atoms): 406 s on 16 vCPUs (Intel Xeon).", "searches for saddles and their ends with a learned potential, and not DFT, 3 runs (126 atoms): 21 to 200 s each on one shared H100.", "relaxations with a learned potential, and not DFT, 2 runs (122 to 126 atoms): 22 to 47 s each on one shared H100.", "checks of the proposed structures with the learned potential PET-MAD and D3(BJ), 2 runs (126 atoms): 45 to 212 s each on 8 vCPUs (AMD EPYC, Intel Xeon).", "search for the lowest product with the learned potential PET-MAD and D3(BJ) (126 atoms): 478 s on 16 vCPUs (AMD EPYC).", "single points of a molecule or a capped cluster in HSE06-D3(BJ), ωB97M-V, r²SCAN+rVV10, in a triple-zeta basis, in PySCF, 9 runs (4 to 16 atoms): 12 to 97 s each on 8 vCPUs (AMD EPYC, Intel Xeon).", "CCSD(T) of a molecule or a capped cluster in a triple-zeta basis, with MP2 in a quadruple-zeta one, in PySCF, 4 runs (4 to 12 atoms): 8 to 101 s each on 8 vCPUs (AMD EPYC).", "CCSD(T) of a molecule or a capped cluster in a triple-zeta basis, with MP2 in a quadruple-zeta one, in PySCF, 5 runs (16 atoms): 155 to 272 s each on 16 vCPUs (AMD EPYC, Intel Xeon)."]}